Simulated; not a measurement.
{"formula": "La2Ag2Ti3O10", "space_group": "I4/mmm", "property": "Seebeck coefficient against doping and temperature", "of": {"carriers": "electrons"}, "method": {"name": "Boltzmann equation at a constant relaxation time, on HSE06's bands with spin–orbit coupling, as our own script fitted them to its levels and r²SCAN's", "program": "The DFT code and BoltzTraP2 26.3.1", "known_error": "In our only tests with gaps over 1 eV in r²SCAN, on three oxides and TiCoSb, whose gaps reach 2.2 eV, it fell short of all 14 measured coefficients, typically by a third. Our checks add no k-points between the lines that a note describes, so a value can occasionally be off by several times what they show, above all where many bands cross near an edge, as in a supercell."}, "notes": ["Each mass is that of one parabolic band with as many electrons and the same conductivity or Seebeck coefficient.", "While one sign of carrier conducts, the coefficient depends on how the relaxation time changes with energy, and not on its length. The second set of values has scattering in proportion to the density of states, which in doped crystals missed measurements by more, nearly always falling short, and sometimes had the wrong sign.", "Doping only moves the Fermi level in the static crystal's bands, which is crude at 10²¹ per cm³. Phonon drag and polarons are left out, and whether the crystal can be so doped or so heated isn't calculated.", "The remaining notes are on the crystal's structure and ground state.", "r²SCAN puts Cu's and Ag's filled d levels too high, so such a compound's gap is typically 0.8 to 1.5 eV too narrow, and can close."], "caution": "Some of these results are doubtful; see the notes after them.", "structure": {"cell": {"a": 3.837, "c": 28.823}, "sites": [["Ag", "4e", 0, 0, 0.2869], ["La", "4e", 0, 0, 0.4253], ["Ti", "2a", 0, 0, 0], ["Ti", "4e", 0, 0, 0.1474], ["O", "4c", 0, 0.5, 0], ["O", "4e", 0, 0, 0.067], ["O", "4e", 0, 0, 0.2081], ["O", "8g", 0, 0.5, 0.1322]], "relaxed_in": "r²SCAN", "starting_structure": "a measured one from the Crystallography Open Database"}, "values": {"net_doping_per_cm3": [1e+18, 1e+19, 1e+20, 1e+21], "seebeck_coefficient_microvolt_per_K": {"300 K": [-466, -267, -80, null], "600 K": [-525, -327, -132, -62], "900 K": [-565, -367, -174, -83]}, "seebeck_coefficient_with_scattering_by_density_of_states_microvolt_per_K": {"300 K": [-464, -265, -75, null], "600 K": [-519, -320, -124, 31], "900 K": [-548, -350, -150, 20]}, "seebeck_coefficient_by_axis_microvolt_per_K": {"a": {"300 K": [-466, -267, -80, null], "600 K": [-525, -327, -132, -62], "900 K": [-565, -367, -174, -83]}, "c": {"300 K": [null, null, null, null], "600 K": [null, null, null, null], "900 K": [null, null, null, null]}}, "conductivity_over_relaxation_time_1e18_per_ohm_m_s": {"300 K": [0.046, 0.46, 4.4, null], "600 K": [0.044, 0.44, 4.3, 32], "900 K": [0.043, 0.43, 4.1, 32]}, "conductivity_over_relaxation_time_by_axis_1e18_per_ohm_m_s": {"a": {"300 K": [0.068, 0.68, 6.6, null], "600 K": [0.066, 0.66, 6.4, 48], "900 K": [0.064, 0.64, 6.2, 47]}, "c": {"300 K": [null, null, null, null], "600 K": [null, null, null, null], "900 K": [null, null, null, null]}}, "fermi_level_above_the_conduction_band_bottom_eV": {"300 K": [-0.09, -0.02, 0.08, null], "600 K": [-0.21, -0.09, 0.07, 0.49], "900 K": [-0.35, -0.17, 0.05, 0.47]}, "conductivity_mass_in_electron_masses": {"300 K": [0.62, 0.62, 0.64, null], "600 K": [0.64, 0.64, 0.66, 0.87], "900 K": [0.66, 0.66, 0.68, 0.89]}, "seebeck_mass_in_electron_masses": {"300 K": [0.81, 0.78, 0.6, null], "600 K": [0.64, 0.63, 0.55, 1.1], "900 K": [0.58, 0.58, 0.55, 0.96]}, "highest_power_factor_over_relaxation_time_1e10_W_per_m_K2_s": {"300 K": 4.2, "600 K": 12, "900 K": 22}, "doping_at_that_power_factor_per_cm3": {"300 K": 1e+21, "600 K": 1e+21, "900 K": 1e+21}, "seebeck_coefficient_at_that_power_factor_microvolt_per_K": {"300 K": -36, "600 K": -62, "900 K": -83}, "with_a_coefficient_of_at_least_100_microvolt_per_K": {"highest_power_factor_over_relaxation_time_1e10_W_per_m_K2_s": {"300 K": 4.1, "600 K": 7.9, "900 K": 13}, "doping_at_that_power_factor_per_cm3": {"300 K": 3e+19, "600 K": 6e+19, "900 K": 1e+20}, "seebeck_coefficient_at_that_power_factor_microvolt_per_K": {"300 K": -169, "600 K": -170, "900 K": -159}}, "gap_of_these_bands_eV": 3.32}, "ground_state": {"method": "r²SCAN", "program": "dft", "energy_above_hull_meV_per_atom": 38, "magnetic_order": "none"}, "notes_on_the_results": {"notes": ["The bands are r²SCAN's, corrected by a fit to HSE06's own levels at 48 k-points. Near the edges the fit misses a point that is left out of it by about 18 meV, on average.", "The bands have a gap of 3.32 eV, against a gap of 2.13 eV in r²SCAN with spin–orbit coupling. HSE06 places f bands only roughly, so these results would be unreliable if the narrow f bands of La lay near a band edge, which this calculation doesn't tell.", "The sums count the calculated bands' states within 1.2 eV of the band edges, with BoltzTraP2's limit on the Fermi function's argument (fd._FD_XMAX) set to 60. For the second set, our script finds the mean squared velocity at each energy in bins of 0.005 meV, on up to eight randomly shifted k-meshes.", "BoltzTraP2 interpolated the bands from 631 k-points that symmetry leaves distinct, and misses further points near the edges by about 1 meV. The crystal's lattice planes lie up to 14.4 Å apart, so each k-point near a band edge was put on a line of 16 across the zone, at right angles to those planes. As a check, the sums were repeated with lines of half as many, and with a Fourier series that is smoother from one line to the next, each time with other random shifts. That changes the given tables of Seebeck coefficients and conductivities by 4% or less, with a coefficient's size taken as at least 86 μV/K and at most 500. The values along an axis are null wherever it conducts under 2% as well as the best, since the fit's errors of a few meV can exceed the bands' own dispersion along it.", "A Seebeck coefficient is also null where the Fermi level would lie over 0.5 eV beyond the gap, which wasn't calculated.", "The values without an axis are for grains of all orientations side by side. It can conduct under 5% as well along c as it does at best, so the coefficient there is of little use.", "The highest power factor is sought among the dopings of 10¹⁷ to 10²¹ per cm³ that give the coefficient the carriers' own sign, and leave the Fermi level within 0.5 eV of the gap. At 300, 600 and 900 K it is still rising at one of those limits. At 300, 600 and 900 K its coefficient is under 100 μV/K in size, so the carriers' own conduction of heat would leave a poor thermoelectric."]}, "run_times": {"this_property": ["r²SCAN+SOC single point with band energies, 12 runs (17 atoms, 49 k-points): from 11 s (bands at 4 k-points) to 85 s (bands at 92 k-points) on 16 vCPUs, summing to 7.1 min.", "Gaussian-process model of a hybrid's correction to the bands, 4 runs: 1 to 3 s each on 4 vCPUs (AMD EPYC), summing to 9 s.", "HSE06+SOC single point with band energies, 4 runs (17 atoms, 25 k-points, light settings): from 2.0 min to 2.9 min (both of those: bands at 12 k-points) on 16 vCPUs (AMD EPYC), summing to 9.3 min.", "BoltzTraP2, band interpolation and Boltzmann transport, 3 runs (17 atoms, 18 bands): from 25 s (343 irreducible k-points) to 48 s (631 irreducible k-points) on 4 vCPUs (AMD EPYC), summing to 1.8 min.", "Together these used 4.5 vCPU-hours."]}}